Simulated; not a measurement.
{"series": "recombinative desorption, as the reaction changes (crystal: Si; face: (001)-2×1; cover of the other sites: H; site: two neighbouring top atoms that aren't dimerised, of which only the first reacts; top layers: with its top layer of Ge)", "what_changes": "the reaction", "about": "These values are gathered from the members' own records, and the series may have further members that aren't given here. A pair of members is compared in the methods that have both. The methods disagree on it if two put it in opposite orders, each by more than any stated margin, and it's otherwise too close to tell if one is within that margin. Signs are counted likewise. A percentage is null where the mean size is within the margin. Agreement between methods doesn't show that they're right.", "quantities": [{"quantity": "the barrier from the lowest earlier minimum on the surface to the saddle, in eV", "methods_and_checks": ["Plane-wave PAW DFT on slabs in the DFT code, with no zero-point terms. A learned potential proposed the structures, r²SCAN+rVV10 converged them, and any other method is a single point on those. This sort of step missed our check against measurements. Against 6 measured barriers to the desorption of H₂ from Si, Ge and diamond, and of HCl and HBr from Ge, with zero-point terms added and the lowest of our mechanisms for each, r²SCAN+rVV10 was off by 0.33 eV on average (15% of their mean size), and too high in 4. On the same structures the error was 0.34 eV (15%) in HSE06-D3(BJ), 0.43 eV (19%) in rev-vdW-DF2, 0.49 eV (21%) in RPBE. Of 8 differences over 0.3 eV between those cases, r²SCAN+rVV10 had the right sign in 8, and was off by 0.63 eV (39%) on average. Most of the references rest on desorption peaks with an assumed prefactor, and are uncertain by about 15%. The largest misses, on diamond, are each for one mechanism. RPBE has no dispersion term, so can put a state that dispersion binds, as it does a large adsorbed molecule, far too high. The methods' agreement is therefore also counted without it. A value “on a cluster” is a hybrid's on the slab, corrected to the named method on a cluster that is cut from it, and so isn't independent of that hybrid's."], "members": [{"member": "Cl* + H* → HCl(g), with both atoms from the first of two neighbouring top atoms that aren't dimerised (GeH–Cl and GeH–H)", "r²SCAN+rVV10": 1.86, "CCSD(T) on a cluster": 2.13, "HSE06-D3(BJ)": 1.96, "rev-vdW-DF2": 1.63, "RPBE": 1.57, "ωB97M-V": 2.16}, {"member": "H* + H* → H₂(g), with both atoms from the first of two neighbouring top atoms that aren't dimerised (GeH–H and GeH–H)", "note": "Its own record lists a doubt.", "r²SCAN+rVV10": 1.67, "CCSD(T) on a cluster": 1.8, "HSE06-D3(BJ)": 1.73, "rev-vdW-DF2": 1.53, "RPBE": 1.59, "ωB97M-V": 1.8}], "agreement": {"margin": 0.03, "all methods but CCSD(T) on a cluster and RPBE": {"on_each_member's_sign": {"agree": 2, "disagree": 0}, "on_each_pair's_order": {"agree": 1, "disagree": 0}}, "all methods": {"on_each_member's_sign": {"agree": 2, "disagree": 0}, "on_each_pair's_order": {"agree": 0, "disagree": 0, "too_close_to_tell": 1}}, "HSE06-D3(BJ) against r²SCAN+rVV10": {"on_each_member's_sign": {"agree": 2, "disagree": 0}, "on_each_pair's_order": {"agree": 1, "disagree": 0}, "mean_difference": 0.08, "mean_absolute_difference_as_percent_of_the_mean_size": 4.5, "mean_absolute_difference_in_changes_between_members_as_percent_of_their_mean_size": 21.1}, "rev-vdW-DF2 against r²SCAN+rVV10": {"on_each_member's_sign": {"agree": 2, "disagree": 0}, "on_each_pair's_order": {"agree": 1, "disagree": 0}, "mean_difference": -0.185, "mean_absolute_difference_as_percent_of_the_mean_size": 10.5, "mean_absolute_difference_in_changes_between_members_as_percent_of_their_mean_size": 47.4}, "ωB97M-V against r²SCAN+rVV10": {"on_each_member's_sign": {"agree": 2, "disagree": 0}, "on_each_pair's_order": {"agree": 1, "disagree": 0}, "mean_difference": 0.215, "mean_absolute_difference_as_percent_of_the_mean_size": 12.2, "mean_absolute_difference_in_changes_between_members_as_percent_of_their_mean_size": 89.5}, "CCSD(T) on a cluster against r²SCAN+rVV10": {"on_each_member's_sign": {"agree": 2, "disagree": 0}, "on_each_pair's_order": {"agree": 1, "disagree": 0}, "mean_difference": 0.2, "mean_absolute_difference_as_percent_of_the_mean_size": 11.3, "mean_absolute_difference_in_changes_between_members_as_percent_of_their_mean_size": 73.7}, "RPBE against r²SCAN+rVV10": {"on_each_member's_sign": {"agree": 2, "disagree": 0}, "on_each_pair's_order": {"agree": 0, "disagree": 0, "too_close_to_tell": 1}, "mean_difference": -0.185, "mean_absolute_difference_as_percent_of_the_mean_size": 10.5, "mean_absolute_difference_in_changes_between_members_as_percent_of_their_mean_size": 110.5}}}, {"quantity": "the largest rise on the whole way from the reactants to the products, any desorption included, in eV", "methods_and_checks": ["Plane-wave PAW DFT on slabs in the DFT code, with no zero-point terms. A learned potential proposed the structures, r²SCAN+rVV10 converged them, and any other method is a single point on those. This sort of step missed our check against measurements. Against 6 measured barriers to the desorption of H₂ from Si, Ge and diamond, and of HCl and HBr from Ge, with zero-point terms added and the lowest of our mechanisms for each, r²SCAN+rVV10 was off by 0.33 eV on average (15% of their mean size), and too high in 4. On the same structures the error was 0.34 eV (15%) in HSE06-D3(BJ), 0.43 eV (19%) in rev-vdW-DF2, 0.49 eV (21%) in RPBE. Of 8 differences over 0.3 eV between those cases, r²SCAN+rVV10 had the right sign in 8, and was off by 0.63 eV (39%) on average. Most of the references rest on desorption peaks with an assumed prefactor, and are uncertain by about 15%. The largest misses, on diamond, are each for one mechanism. RPBE has no dispersion term, so can put a state that dispersion binds, as it does a large adsorbed molecule, far too high. The methods' agreement is therefore also counted without it. A value “on a cluster” is a hybrid's on the slab, corrected to the named method on a cluster that is cut from it, and so isn't independent of that hybrid's."], "members": [{"member": "Cl* + H* → HCl(g), with both atoms from the first of two neighbouring top atoms that aren't dimerised (GeH–Cl and GeH–H)", "r²SCAN+rVV10": 1.86, "CCSD(T) on a cluster": 2.13, "HSE06-D3(BJ)": 1.96, "rev-vdW-DF2": 1.63, "RPBE": 1.57, "ωB97M-V": 2.16}, {"member": "H* + H* → H₂(g), with both atoms from the first of two neighbouring top atoms that aren't dimerised (GeH–H and GeH–H)", "note": "Its own record lists a doubt.", "r²SCAN+rVV10": 1.67, "CCSD(T) on a cluster": 1.8, "HSE06-D3(BJ)": 1.73, "rev-vdW-DF2": 1.53, "RPBE": 1.59, "ωB97M-V": 1.8}], "agreement": {"margin": 0.03, "all methods but CCSD(T) on a cluster and RPBE": {"on_each_member's_sign": {"agree": 2, "disagree": 0}, "on_each_pair's_order": {"agree": 1, "disagree": 0}}, "all methods": {"on_each_member's_sign": {"agree": 2, "disagree": 0}, "on_each_pair's_order": {"agree": 0, "disagree": 0, "too_close_to_tell": 1}}, "HSE06-D3(BJ) against r²SCAN+rVV10": {"on_each_member's_sign": {"agree": 2, "disagree": 0}, "on_each_pair's_order": {"agree": 1, "disagree": 0}, "mean_difference": 0.08, "mean_absolute_difference_as_percent_of_the_mean_size": 4.5, "mean_absolute_difference_in_changes_between_members_as_percent_of_their_mean_size": 21.1}, "rev-vdW-DF2 against r²SCAN+rVV10": {"on_each_member's_sign": {"agree": 2, "disagree": 0}, "on_each_pair's_order": {"agree": 1, "disagree": 0}, "mean_difference": -0.185, "mean_absolute_difference_as_percent_of_the_mean_size": 10.5, "mean_absolute_difference_in_changes_between_members_as_percent_of_their_mean_size": 47.4}, "ωB97M-V against r²SCAN+rVV10": {"on_each_member's_sign": {"agree": 2, "disagree": 0}, "on_each_pair's_order": {"agree": 1, "disagree": 0}, "mean_difference": 0.215, "mean_absolute_difference_as_percent_of_the_mean_size": 12.2, "mean_absolute_difference_in_changes_between_members_as_percent_of_their_mean_size": 89.5}, "CCSD(T) on a cluster against r²SCAN+rVV10": {"on_each_member's_sign": {"agree": 2, "disagree": 0}, "on_each_pair's_order": {"agree": 1, "disagree": 0}, "mean_difference": 0.2, "mean_absolute_difference_as_percent_of_the_mean_size": 11.3, "mean_absolute_difference_in_changes_between_members_as_percent_of_their_mean_size": 73.7}, "RPBE against r²SCAN+rVV10": {"on_each_member's_sign": {"agree": 2, "disagree": 0}, "on_each_pair's_order": {"agree": 0, "disagree": 0, "too_close_to_tell": 1}, "mean_difference": -0.185, "mean_absolute_difference_as_percent_of_the_mean_size": 10.5, "mean_absolute_difference_in_changes_between_members_as_percent_of_their_mean_size": 110.5}}}, {"quantity": "the reaction energy, in eV", "methods_and_checks": ["Plane-wave PAW DFT on slabs in the DFT code, with no zero-point terms. A learned potential proposed the structures, r²SCAN+rVV10 converged them, and any other method is a single point on those. This sort of step missed our check against measurements. Against 6 measured barriers to the desorption of H₂ from Si, Ge and diamond, and of HCl and HBr from Ge, with zero-point terms added and the lowest of our mechanisms for each, r²SCAN+rVV10 was off by 0.33 eV on average (15% of their mean size), and too high in 4. On the same structures the error was 0.34 eV (15%) in HSE06-D3(BJ), 0.43 eV (19%) in rev-vdW-DF2, 0.49 eV (21%) in RPBE. Of 8 differences over 0.3 eV between those cases, r²SCAN+rVV10 had the right sign in 8, and was off by 0.63 eV (39%) on average. Most of the references rest on desorption peaks with an assumed prefactor, and are uncertain by about 15%. The largest misses, on diamond, are each for one mechanism. RPBE has no dispersion term, so can put a state that dispersion binds, as it does a large adsorbed molecule, far too high. The methods' agreement is therefore also counted without it. A value “on a cluster” is a hybrid's on the slab, corrected to the named method on a cluster that is cut from it, and so isn't independent of that hybrid's."], "members": [{"member": "Cl* + H* → HCl(g), with both atoms from the first of two neighbouring top atoms that aren't dimerised (GeH–Cl and GeH–H)", "r²SCAN+rVV10": 1.47, "CCSD(T) on a cluster": 1.59, "HSE06-D3(BJ)": 1.48, "rev-vdW-DF2": 1.2, "RPBE": 0.81, "ωB97M-V": 1.58}, {"member": "H* + H* → H₂(g), with both atoms from the first of two neighbouring top atoms that aren't dimerised (GeH–H and GeH–H)", "note": "Its own record lists a doubt.", "r²SCAN+rVV10": 0.94, "CCSD(T) on a cluster": 1.15, "HSE06-D3(BJ)": 0.97, "rev-vdW-DF2": 0.65, "RPBE": 0.47, "ωB97M-V": 1.11}], "agreement": {"margin": 0.03, "all methods but CCSD(T) on a cluster and RPBE": {"on_each_member's_sign": {"agree": 2, "disagree": 0}, "on_each_pair's_order": {"agree": 1, "disagree": 0}}, "all methods": {"on_each_member's_sign": {"agree": 2, "disagree": 0}, "on_each_pair's_order": {"agree": 1, "disagree": 0}}, "HSE06-D3(BJ) against r²SCAN+rVV10": {"on_each_member's_sign": {"agree": 2, "disagree": 0}, "on_each_pair's_order": {"agree": 1, "disagree": 0}, "mean_difference": 0.02, "mean_absolute_difference_as_percent_of_the_mean_size": 1.7, "mean_absolute_difference_in_changes_between_members_as_percent_of_their_mean_size": 3.8}, "rev-vdW-DF2 against r²SCAN+rVV10": {"on_each_member's_sign": {"agree": 2, "disagree": 0}, "on_each_pair's_order": {"agree": 1, "disagree": 0}, "mean_difference": -0.28, "mean_absolute_difference_as_percent_of_the_mean_size": 23.2, "mean_absolute_difference_in_changes_between_members_as_percent_of_their_mean_size": 3.8}, "ωB97M-V against r²SCAN+rVV10": {"on_each_member's_sign": {"agree": 2, "disagree": 0}, "on_each_pair's_order": {"agree": 1, "disagree": 0}, "mean_difference": 0.14, "mean_absolute_difference_as_percent_of_the_mean_size": 11.6, "mean_absolute_difference_in_changes_between_members_as_percent_of_their_mean_size": 11.3}, "CCSD(T) on a cluster against r²SCAN+rVV10": {"on_each_member's_sign": {"agree": 2, "disagree": 0}, "on_each_pair's_order": {"agree": 1, "disagree": 0}, "mean_difference": 0.165, "mean_absolute_difference_as_percent_of_the_mean_size": 13.7, "mean_absolute_difference_in_changes_between_members_as_percent_of_their_mean_size": 17.0}, "RPBE against r²SCAN+rVV10": {"on_each_member's_sign": {"agree": 2, "disagree": 0}, "on_each_pair's_order": {"agree": 1, "disagree": 0}, "mean_difference": -0.565, "mean_absolute_difference_as_percent_of_the_mean_size": 46.9, "mean_absolute_difference_in_changes_between_members_as_percent_of_their_mean_size": 35.8}}}]}